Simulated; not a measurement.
{"formula": "Pt7Ge", "space_group": "Fm-3m", "property": "optical response and colour of a metal", "method": {"name": "r²SCAN", "program": "dft", "known_error": "In our tests on 21 metals, its reflectance near 633 nm missed the measured one by 4 percentage points in the median, but by 19 to 28 in copper, TiN and AuAl₂, and in an earlier test by 38 in VN."}, "notes": ["The spectrum is that of independent particles, without local fields or spin–orbit coupling. The free electrons' damping isn't calculated, but taken as 0.1 eV. The transitions between bands are smeared by 0.1 eV, and their lifetimes, which would smooth peaks and dips, are left out.", "A reflectance is a flat surface's at normal incidence, and the colour is that of its mirror reflection in daylight. They and ε are means over polarisations. The film is free-standing and has that mean ε, and the sunlight is AM1.5G. The sphere is far smaller than the wavelength, and a value for a range is a mean over photon energy.", "The lowest plasmon is taken as the first energy at which ε₁ rises through zero with an ε₂ under 2, or under 5 if that zero is sharp."], "values": {"unscreened_plasma_energy_of_free_electrons_eV": 4.48, "lowest_plasmon_eV": null, "interband_onset_eV": null, "reflectance_percent": {"450 nm": 62, "550 nm": 63, "633 nm": 64, "650 nm": 65}, "permittivity_at_633_nm": {"ε1": -8.5, "ε2": 24}, "interband_ε2": {"0.5 eV": 139, "0.75 eV": 111, "1 eV": 90, "1.25 eV": 48, "1.5 eV": 28, "2 eV": 24, "3 eV": 15, "5 eV": 6.4}, "plasmonic_quality_−ε1/ε2_at_633_nm": 0.36, "colour_CIELAB": {"L*": 84, "a*": 0, "b*": 1, "C*": 1}, "sunlight_absorbed_by_an_opaque_piece_percent": 29, "daylight_through_a_10_nm_film_percent": 18, "absorption_of_a_small_sphere_in_water_um2_per_um3": {"400 to 700 nm": 13, "700 to 1350 nm": 2.9}, "mean_interband_ε2_from_800_to_2500_nm": 82}, "structure": {"cell": {"a": 7.877}, "sites": [["Pt", "4a", 0, 0, 0], ["Pt", "24d", 0, 0.25, 0.25], ["Ge", "4b", 0.5, 0.5, 0.5]], "relaxed_in": "r²SCAN", "starting_structure": "a calculated one from the Alexandria database"}, "ground_state": {"method": "r²SCAN", "program": "dft", "energy_above_hull_meV_per_atom": 37, "magnetic_order": "none"}, "notes_on_the_results": {"notes": ["The mean ε₁ first rises through zero at 6.16 eV, but with an ε₂ of 5.3 that is too damped to count as a plasmon. The mean ε has no plasmon up to 24 eV.", "The mean ε₂ of the transitions between bands is already over 1 at 0.3 eV, the lowest energy that is looked at, so no onset is given.", "The absorption of a small sphere of it in water has no strong, clear peak between 0.5 and 5 eV, but rises to 81 μm² per μm³ by 5 eV. The sphere's plasmon needs ε₁ near −3.5 and a small ε₂."]}, "run_times": {"this_property": ["r²SCAN single point with independent-particle optics (8 atoms, 8×8×8 k-mesh, 73 empty bands): 2.8 min on 4 vCPUs (AMD EPYC)."]}}